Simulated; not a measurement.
{"formula": "CsHgI3", "space_group": "C2/m", "property": "Bader charges", "method": {"name": "r²SCAN+rVV10, with Bader's analysis of the density", "program": "our DFT code", "known_error": "In our tests on over 100 crystals, our DFT code's and VASP's mean charges of an element differed by 0.01 e in the median, and by about 0.3 e at most, in perchlorates, where our DFT code's match a calculation with all the electrons."}, "notes": ["Sites are numbered by element in the order of the structure's list, and are given only where an element's atoms differ by 0.05 e or more.", "A Bader charge is not an oxidation state: in a salt it's usually smaller, and in an alloy it also counts how the atoms share the space.", "Our own script averages the atoms' charges, and gives any maximum of the density on a bond between two like atoms of a non-metal or metalloid to those atoms.", "The values leave out spin–orbit coupling.", "The remaining notes are on the crystal's structure and ground state.", "The gap of a halide in r²SCAN+rVV10 is typically 25 to 35% too narrow, by our tests.", "With spin–orbit coupling a gap in r²SCAN+rVV10 is usually too narrow, so it needn't be nearer the real one than the gap without."], "structure": {"cell": {"a": 13.384, "b": 11.314, "c": 5.955, "beta": 89.25}, "sites": [["Cs", "4i", 0.1935, 0, 0.7689], ["Hg", "4g", 0, 0.3249, 0], ["I", "4i", 0.3881, 0, 0.2566], ["I", "8j", 0.1332, 0.2081, 0.2684]], "relaxed_in": "r²SCAN+rVV10", "starting_structure": "a calculated one from the Alexandria database"}, "values": {"mean_charges_e": {"Cs": 0.84, "Hg": 0.43, "I": -0.42}, "charges_of_unlike_sites_e": {"I1": -0.36, "I2": -0.45}, "mean_basin_volumes_Å3": {"Cs": 41.0, "Hg": 28.2, "I": 50.9}}, "ground_state": {"method": "r²SCAN+rVV10", "program": "our DFT code", "energy_above_hull_meV_per_atom": 8, "magnetic_order": "none"}, "run_times": {"this_property": ["Our DFT code, r²SCAN+rVV10 single point with Bader charges (10 atoms, 96 k-points): 15 s on 16 vCPUs (Intel Xeon)."]}}